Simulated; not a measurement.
{"material": "amorphous Si₈₃Ca₁₇ oxynitride with 5% N", "nominal_atomic_percent": {"Ca": 6.1, "N": 3.2, "O": 60.89, "Si": 29.8}, "how_its_cells_were_made": "The learned potential PET-MAD-S 1.6 cooled 6 melts of about 100 atoms (starting temperature 4100 to 4400 K) at 90 to 96 K/ps, with its pressure corrected to DFT's, to 45% of their starting temperature, and then to 300 K in a few ps. VASP, in r²SCAN+rVV10 without spin, then relaxed each glass's atoms and volume at 0 K. Springs kept the hot anions from pairing. So fast a quench leaves more disorder than a real glass has, and the composition may really crystallise or unmix.", "cell": "Number 6 of 6. One cell's values scatter about the glass's.", "atoms_in_the_cell": {"Ca": 6, "N": 4, "O": 60, "Si": 30}, "structure": {"method": "A learned potential's quench, last relaxed in r²SCAN+rVV10 by our DFT code.", "cubic_cell_side_angstrom": 10.94, "positions_angstrom": {"Ca": [[5.86, 2.03, 4.02], [3.5, 6.22, 6.66], [3.5, 5.05, 1.26], [2.43, 2.92, 5.94], [0.58, 8.11, 7.05], [7.71, 9.35, 3.06]], "N": [[10.17, 0.75, 4.77], [5.44, 4.43, 0.06], [7.06, 10.37, 0.8], [8.55, 3.02, 4.36]], "O": [[3.1, 9.01, 9.36], [2.05, 3.32, 1.97], [6.1, 9.13, 6.31], [4.01, 3.94, 7.04], [1.85, 6.81, 8.31], [6.18, 7.67, 4.16], [5.45, 2.27, 8.43], [8.92, 8.16, 10.46], [7.49, 8.5, 8.33], [5.31, 8.48, 10.48], [2.35, 8.25, 5.85], [7.99, 7.43, 5.89], [6.22, 10.76, 4.14], [1.78, 4.72, 9.96], [10.68, 0.28, 7.56], [4.64, 6.46, 9.13], [7.12, 6.37, 10.04], [9.19, 6.63, 8.37], [10.41, 2.89, 2.62], [4.39, 10.23, 1.22], [2.87, 6.93, 10.82], [7.3, 0.48, 9.11], [3.88, 10.4, 5.43], [8.73, 9.95, 6.46], [4.9, 2.02, 1.27], [9.85, 9.32, 3.63], [2.24, 0.16, 8.11], [4.37, 6.18, 2.79], [10.85, 3.57, 5.37], [5.62, 6.13, 6.25], [1.06, 2.45, 8.55], [0.26, 6.88, 10.43], [2.72, 0.9, 2.09], [0.4, 5.15, 1.6], [10.66, 5.92, 4.0], [0.68, 0.43, 10.19], [10.75, 5.89, 6.57], [6.31, 4.62, 8.38], [1.99, 5.09, 5.33], [6.7, 3.49, 2.38], [6.03, 0.67, 6.55], [1.24, 2.01, 4.09], [8.82, 5.02, 2.29], [8.67, 1.77, 6.74], [6.47, 3.21, 6.14], [7.28, 5.33, 4.32], [7.25, 2.18, 0.15], [0.15, 3.02, 0.06], [3.71, 8.61, 3.57], [5.85, 8.3, 1.95], [3.35, 0.74, 10.38], [9.28, 0.54, 0.0], [10.37, 4.4, 8.81], [0.05, 9.31, 0.46], [0.02, 0.28, 2.1], [3.72, 2.54, 4.01], [4.88, 10.63, 8.57], [9.93, 7.31, 1.79], [8.61, 4.41, 6.87], [1.48, 10.08, 4.14]], "Si": [[4.92, 7.61, 3.11], [5.85, 5.4, 9.71], [0.42, 5.12, 5.24], [5.51, 10.42, 5.54], [3.88, 0.78, 0.98], [3.4, 10.6, 9.15], [7.61, 8.76, 6.74], [10.4, 2.41, 4.22], [1.66, 6.37, 9.82], [0.48, 3.53, 1.56], [2.49, 2.15, 3.09], [4.01, 7.76, 9.92], [7.67, 0.61, 10.74], [8.11, 3.13, 6.02], [6.11, 3.11, 0.82], [0.84, 0.82, 8.64], [5.73, 9.43, 0.8], [7.87, 4.22, 3.32], [10.17, 5.88, 2.47], [6.71, 6.56, 5.23], [8.1, 7.39, 9.31], [9.68, 5.28, 7.65], [2.81, 9.31, 4.73], [9.53, 0.44, 6.34], [0.61, 3.64, 9.58], [10.89, 10.49, 3.64], [10.68, 10.89, 0.52], [6.0, 0.79, 8.19], [5.5, 3.59, 7.45], [10.28, 7.9, 0.33]]}}, "density": {"method": "The volume that VASP's r²SCAN+rVV10 gave after the learned potential's quench.", "known_error": "It was 4% from the measured density (root mean square) in 45 oxide glasses and dense films.", "g_per_cm3": 2.66}, "thermal_conductivity": {"method": "Calculated by the harmonic theory of Allen and Feldman, in r²SCAN+rVV10 without spin, by our plane-wave PAW DFT code. That relaxed the cell's atoms again at its volume, to 0.003 eV/Å, and found its force constants by perturbation theory, at 500 eV and Γ. They were interpolated to 4×4×4 wavevectors, with the long-ranged forces of the Born charges. A mode's diffusivity sums its couplings to the others by the heat flux, and we gave that sum's delta function a Gaussian's standard deviation of 1.5 meV, which is four spacings of the lower half of the modes. The modes have Bose–Einstein statistics, and the structure is frozen at every temperature. Anharmonicity, the long free paths of sound waves, any electrons' heat and a film's interfaces are left out.", "known_error": "It usually reads low, and it failed its check on films. For about 55 bulk oxide glasses at room temperature, it gave a median 0.8 of the measured value, and 0.65 to 1.1 for eight in ten. About a quarter of those were measured as diffusivities, which we multiplied by our own heat capacities. For 19 oxide and nitride films the median was 0.8 too, but that range was 0.5 to 1.6, and it predicted the changes between one laboratory's films no better than assuming none. In–Zn and In–Ga–Zn oxides read 0.45 to 0.75, and no oxide of Hf or Zr could be checked. Other temperatures are nearly unchecked, and the cold values can be much lower still, as Si₃N₄'s was at 100 K.", "at_300_k_w_per_m_k": 1.05, "along_x_y_and_z_at_300_k_w_per_m_k": [0.984, 1.12, 1.04], "by_temperature_w_per_m_k": {"100 K": 0.509, "150 K": 0.72, "200 K": 0.866, "250 K": 0.969, "300 K": 1.05, "400 K": 1.15, "500 K": 1.22, "600 K": 1.26}}, "dielectric_response": {"method": "Perturbation theory in r²SCAN+rVV10 by our DFT code, on a shifted 2×2×2 mesh, with the ions' part from the harmonic modes at Γ. One soft mode can dominate that part in a cell.", "known_error": "These weren't themselves checked against measurements. In 356 oxide cells both constants were a median 2% above those of a method in VASP, whose static constant erred by about 25% against measured oxides. That one was 1.6 to 1.8 times too high for five of nine films with much La or Zr, and only 0.4 to 0.6 of the four highest measured constants, those of Nb₂O₅, SrTa₂O₆, LaLuO₃ and a bismuth borate.", "electronic_dielectric_constant": 2.56, "static_dielectric_constant": 6.09, "mean_born_charges_e": {"Ca": 2.36, "N": -2.05, "O": -1.74, "Si": 3.28}}, "run_times": ["r²SCAN+rVV10 relaxation, perturbation theory with a field and Allen–Feldman sums in our DFT code (100 atoms): 578 s on 16 vCPUs (AMD EPYC)."]}